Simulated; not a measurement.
{"defect": "interstitial N", "place": "in the electrode's outer plane at interface 1", "stack": "amorphous HfO₂ between Ti₃AlC(001) electrodes", "series": ["Interstitial N, in a stack of amorphous HfO₂ between Ti₃AlC(001) electrodes, by its depth", "Interstitials at interface 1, in a stack of amorphous HfO₂ between Ti₃AlC(001) electrodes, by the element", "Interstitial N at the interface, for amorphous HfO₂ between electrodes, by the electrode"], "model": "The clean cell has 285 atoms and an area of 139 Å², with sides of 11.8 and 11.8 Å. It repeats the electrode and the oxide with no vacuum, so it's a shorted capacitor with two interfaces, whose outer planes of metal are 18.5 Å apart. The electrode is 5 atomic planes of cubic antiperovskite Ti₃AlC(001), ending in its planes of Ti and Al, as a stand-in for TiAlC. It has r²SCAN's lattice. The oxide has its exact formula, with no further oxygen for the electrode. So thin a glass lies partly in layers along the electrodes. The learned potential PET-MAD melted the oxide and cooled it over 19 ps to its bulk's density, with springs that kept the electrode whole and the layers from mixing. r²SCAN took the lowest of 3 such stacks, tried 14 local disturbances on it (none of the last round lowered it by over 0.06 eV), and relaxed its atoms and period. It is one model, and a real interface has many structures. A barrier comes from a straight line through the oxide's inner potentials, extended towards the metal, though in a glass they can bend. ", "method": "Plane-wave PAW DFT, with waves that fade out about a cutoff of 510 eV and end at 561, a shifted 2×2×1 k-mesh and 0.2 eV of Gaussian smearing, extrapolated to none. The meta-GGA r²SCAN relaxed all the atoms. The screened hybrid HSE06, the meta-GGA LAK and the GGA PBEsol are single points on its structures. Each functional's last run had a search for lower electronic states, and a free spin unless a note says otherwise. A hybrid gives the oxide the widest gap of these, and is the least suited to the metal. The learned potential PET-MAD tried it in 14 voids of this region, and relaxed 26 more starts around the best. r²SCAN relaxed 5 of the resulting forms. Before r²SCAN's lowest form was chosen, another learned potential relaxed 64 distortions of the best so far, and r²SCAN relaxed 1 of the new forms that it gave. The lattice is the clean stack's. Every formation energy includes r²SCAN's step to a 4×4×1 mesh, which is −0.00 eV. The oxide's band edges are its bulk's in the same functional, lined up by the potential at its inner atoms. A glass's lie in the tails of its bands. The cell is neutral, so any charge on the defect comes from the electrodes, whose Fermi level sets it. Every value is for this cell's 7.2 × 10¹³ defects per cm², with no correction to a lone defect. Inside the oxide that density favours smaller charges, lowers a positive defect's levels and raises a negative one's. No value has vibrations or temperature.", "known_errors": "Against 10 measured barriers for electrons, in stacks with stoichiometric interfaces, HSE06 was 1.34 eV off on average (42% of their size), mostly too low. That failed our check, as it did no better between like cases than predicting no change. Against 8 measured barriers for electrons, in stacks with oxidised interfaces, HSE06 was 0.80 eV off on average (25% of their size), mostly too low. That failed our check, as it did no better between like cases than predicting no change. A defect's shift of the barrier had the measured sign in 9 of 9 cases in HSE06, as a median over sites, though 7 of those medians were under 0.1 eV. No formation energy or size of a shift was checked. Where this model's barriers differ from a real gate's, a defect inside the oxide can take another charge there, and its energy differs by about its charge times that. In r²SCAN, doubling the cell's area (at one k-point) lowered the formation energies of charged defects inside the oxide by 0.07 to 0.21 eV in HfO₂ (four cases, averaging 3.5% of their mean size) and by 0.4 to 0.5 eV in SiO₂ (three, 23%). It moved two in amorphous Al₂O₃ by −0.1 and +0.7 eV, the second of which had rebuilt the small cell's glass, and two at an interface by up to 0.06 eV. A harder search, from other random starts, agreed within 0.02 eV in 22 of 23 sampled cases, and lowered one O vacancy in a glass by 1.4 eV (23%). Both used only PET-MAD. Further starts from another learned potential lowered 5 of 50 cases by over 0.1 eV, by a median of 0.4 eV (19%) and up to 4.8, and the method says whether this case had those. No search annealed, so a lower form can still be missed, above all in a glass.", "notes": ["In r²SCAN and PBEsol the oxide's inner atoms hold a little charge at the Fermi level, in the tails of the electrode's states or in states of their own.", "With a free spin HSE06 makes a false magnet of this electrode (0.10 μB on its average atom), so its values here have no spin."], "conventions": "A formation energy exchanges atoms with N₂ molecules. Edges and peaks count from the Fermi level, and the near atoms' places from the defect, with z rising through the oxide from interface 1 to 2. The barrier runs from the Fermi level to the oxide's conduction edge. The bands' shift fades towards a far electrode because the two are shorted. The barrier's shift follows that of the bands back to the nearer interface, and a positive one raises the electrode's effective work function.", "formation_energy_eV": {"HSE06": -2.83, "LAK": -2.73, "r²SCAN": -3.01, "PBEsol": -2.96}, "electron_barrier_of_the_clean_interface_eV": {"HSE06": 1.19, "LAK": 0.94, "r²SCAN": 0.91, "PBEsol": 0.75}, "shift_of_that_barrier_eV": {"HSE06": 0.03, "LAK": 0.03, "r²SCAN": 0.03, "PBEsol": 0.03}, "agreement_of_the_functionals": {"formation_energy": "the same sign in all, with a spread of 0.28 eV, or 10% of its mean size", "shift_of_the_barrier": "the same sign in all, with a spread of 0.00 eV"}, "relaxed_structure": {"r²SCAN": {"bonds_angstrom": {"N286": {"Ti81": 2.01, "Ti92": 2.06, "Al93": 2.07, "Al83": 2.09, "Ti57": 2.34, "Hf207": 2.34}}, "largest_move_of_a_host_atom_angstrom": {"within 5 Å": 0.23, "beyond": 0.07}, "near_atoms_angstrom": {"N286": [0.0, 0.0, 0.0], "Ti81": [-1.32, -1.49, -0.26], "Ti92": [1.49, 1.38, -0.31], "Al93": [1.48, -1.36, -0.47], "Al83": [-1.34, 1.57, -0.27], "Ti57": [-0.01, 0.11, -2.33], "Hf207": [-0.46, 0.02, 2.29], "O152": [-1.13, 1.97, 1.56], "O254": [1.49, 1.76, 1.6], "O145": [-1.54, -1.69, 1.73], "O230": [1.43, -0.82, 2.4], "C58": [-1.42, -1.42, -2.34], "C76": [1.55, 1.52, -2.37], "Ti63": [-2.96, -0.01, -2.17], "Ti67": [0.08, -2.9, -2.38], "Ti60": [0.17, 3.08, -2.2], "Ti75": [3.02, 0.03, -2.35]}}}, "other_minima_without_the_electronic_search": {"r²SCAN": [{"eV_higher": 0.31, "bonded_to": "three Ti, two Al and one Hf"}, {"eV_higher": 0.39, "bonded_to": "three Ti and two Al"}, {"eV_higher": 0.44, "bonded_to": "three Ti and two Al"}]}, "electrons": {"HSE06": {"oxide_edges_nearest_the_defect_in_the_clean_stack_eV": {"valence": -4.36, "conduction": 1.19}, "bader_charges": {"N286": -2.17, "Ti81": 1.48, "Ti92": 1.45, "Al93": -0.4, "Al83": 0.38, "Ti57": 1.32, "Hf207": 2.72}, "their_changes_from_the_clean_stack": {"Ti81": 0.32, "Ti92": 0.22, "Al93": 0.7, "Al83": 0.64, "Ti57": 0.05, "Hf207": 0.16}, "shift_of_the_oxide's_bands_eV_by_distance_from_that_interface": {"4 Å": 0.02, "7 Å": 0.02, "9 Å": 0.02, "12 Å": 0.02, "14 Å": 0.01}}, "LAK": {"oxide_edges_nearest_the_defect_in_the_clean_stack_eV": {"valence": -3.65, "conduction": 0.94}, "bader_charges": {"N286": -2.18, "Ti81": 1.57, "Ti92": 1.54, "Al93": -0.65, "Al83": 0.17, "Ti57": 1.45, "Hf207": 2.73}, "their_changes_from_the_clean_stack": {"Ti81": 0.28, "Ti92": 0.19, "Al93": 0.74, "Al83": 0.71, "Ti57": 0.04, "Hf207": 0.15}, "spin_on_the_near_atoms_muB": 0.06, "shift_of_the_oxide's_bands_eV_by_distance_from_that_interface": {"4 Å": 0.02, "7 Å": 0.02, "9 Å": 0.02, "12 Å": 0.02, "14 Å": 0.01}}, "r²SCAN": {"oxide_edges_nearest_the_defect_in_the_clean_stack_eV": {"valence": -3.54, "conduction": 0.91}, "bader_charges": {"N286": -2.14, "Ti81": 1.46, "Ti92": 1.42, "Al93": -0.44, "Al83": 0.32, "Ti57": 1.32, "Hf207": 2.67}, "their_changes_from_the_clean_stack": {"Ti81": 0.28, "Ti92": 0.21, "Al93": 0.71, "Al83": 0.66, "Ti57": 0.05, "Hf207": 0.16}, "spin_on_the_near_atoms_muB": 0.02, "shift_of_the_oxide's_bands_eV_by_distance_from_that_interface": {"4 Å": 0.02, "7 Å": 0.02, "9 Å": 0.02, "12 Å": 0.02, "14 Å": 0.01}}, "PBEsol": {"oxide_edges_nearest_the_defect_in_the_clean_stack_eV": {"valence": -3.14, "conduction": 0.75}, "bader_charges": {"N286": -2.06, "Ti81": 1.33, "Ti92": 1.3, "Al93": -0.23, "Al83": 0.46, "Ti57": 1.18, "Hf207": 2.56}, "their_changes_from_the_clean_stack": {"Ti81": 0.27, "Ti92": 0.21, "Al93": 0.65, "Al83": 0.6, "Ti57": 0.07, "Hf207": 0.16}, "spin_on_the_near_atoms_muB": 0.0, "shift_of_the_oxide's_bands_eV_by_distance_from_that_interface": {"4 Å": 0.02, "7 Å": 0.02, "9 Å": 0.02, "12 Å": 0.02, "14 Å": 0.01}}}, "run_times": ["survey of an interstitial's places with the learned potential PET-MAD (286 atoms): 85 s on 16 vCPUs (AMD EPYC).", "search of the defect's forms with the learned potential PET-MAD (286 atoms): 315 s on 16 vCPUs (Intel Xeon).", "relaxation with r²SCAN (285 atoms): 162 s on 16 vCPUs (AMD EPYC).", "single point with r²SCAN, 3 runs (285 to 286 atoms): 2,310 to 4,917 s each on 32 vCPUs (AMD EPYC, Intel Xeon).", "relaxation with r²SCAN, 6 runs (285 to 286 atoms): 1,094 to 4,888 s each on 32 vCPUs (AMD EPYC, AMD EPYC 9755, Intel Xeon).", "relaxations with a learned potential, and not DFT (286 atoms): 12 s on one shared H100.", "relaxation with r²SCAN (286 atoms): 54 s on one H100.", "single point with r²SCAN (285 atoms): 148 s on one H200.", "single point with r²SCAN (286 atoms): 1,927 s on 60 vCPUs (Intel Xeon).", "single point with HSE06, 2 runs (285 atoms): 116 to 978 s each on one H200.", "run in the DFT code that needed a larger machine (286 atoms): 2,080 s on 60 vCPUs (Intel Xeon).", "single point with HSE06 (286 atoms): 118 s on one H100.", "single point with LAK, 2 runs (285 to 286 atoms): 3,416 to 6,138 s each on 32 vCPUs (AMD EPYC, AMD EPYC 9755).", "single point with PBEsol, 2 runs (285 to 286 atoms): 959 to 1,607 s each on 32 vCPUs (AMD EPYC 9755, Intel Xeon)."]}